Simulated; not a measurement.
{"formula": "KCr5S8", "space_group": "C2/m", "property": "orbital make-up of the electronic states", "method": {"name": "r²SCAN, with Löwdin's projections of the states", "program": "our DFT code", "known_error": "In our tests on 61 crystals, our DFT code and VASP agreed within 0.05 eV on a centre and 1 point on a share nine times in ten, but another choice of orbitals often changes a share by 10 to 60% of itself, and typically moves a centre by 0.1 eV, or by 0.3 for an early metal's d and 0.7 for a metal's p."}, "notes": ["Our DFT code projects the states on free atoms' orbitals, made orthogonal by Löwdin's method, and our own script averages over energy, so counts and shares are approximate.", "A shell's centre is the mean energy of the middle 80% of its filled states, over all its element's atoms, and its marks are the means around their 10% and 90% points. Its count includes its share of the bonds, so a formally empty shell has one too.", "Energies are from the valence-band top, and states are counted down to −17 eV. A shell may have gaps between its marks, so its centre is a mean and needn't be a level. Weight in a distant band can pull a mark far out, and the centre too.", "The shares of the highest filled and the lowest empty state are means over any states that are degenerate with them. Those within 0.3 eV can differ, since a flatter band nearby can outweigh that state.", "The rest of the states lies in shells that aren't named, such as most elements' outer s, or in no orbital, as between the atoms. Most metals' empty p shells aren't projected on, so their neighbours' counts and shares take in part of that weight.", "The remaining notes are on the crystal's structure and ground state.", "r²SCAN can choose the wrong magnetic order, or give one to a crystal that really has none."], "caution": "The crystal's structure or ground state is in some doubt; see the notes after the results.", "structure": {"cell": {"a": 17.772, "b": 3.489, "c": 8.675, "beta": 105.01}, "sites": [["K", "2a", 0, 0, 0], ["Cr", "2d", 0, 0.5, 0.5], ["Cr", "4i", 0.1571, 0, 0.4785], ["Cr", "4i", 0.2051, 0, 0.8327], ["S", "4i", 0.0746, 0, 0.6541], ["S", "4i", 0.2616, 0, 0.345], ["S", "4i", 0.3293, 0, 0.0141], ["S", "4i", 0.4145, 0, 0.675]], "relaxed_in": "r²SCAN", "starting_structure": "a measured one from the Crystallography Open Database"}, "values": {"filled_shells": {"K 3p": {"electrons_per_atom": 6.0, "centre_eV": -14.07, "lower_mark_eV": -14.3, "upper_mark_eV": -13.9}, "Cr 3d": {"electrons_per_atom": 4.7, "centre_eV": -2.41, "lower_mark_eV": -5.7, "upper_mark_eV": -0.8}, "S 3p": {"electrons_per_atom": 4.7, "centre_eV": -3.18, "lower_mark_eV": -5.2, "upper_mark_eV": -1.0}}, "shares_within_0.3_eV_of_the_valence_band_top_percent": {"S 3p": 65, "Cr 3d": 32, "the rest": 3}, "shares_within_0.3_eV_of_the_conduction_band_bottom_percent": {"Cr 3d": 68, "S 3p": 23, "the rest": 9}, "shares_of_the_highest_filled_state_percent": {"S 3p": 71, "Cr 3d": 27, "the rest": 2}, "shares_of_the_lowest_empty_state_percent": {"Cr 3d": 69, "S 3p": 20, "the rest": 11}}, "ground_state": {"method": "r²SCAN", "program": "our DFT code", "energy_above_hull_meV_per_atom": 0, "magnetic_order": "antiferromagnetic"}, "notes_on_the_results": {"notes": ["The highest energy at which K 3p holds most of the states is −13.89 eV, with no empty range between that and the next filled states.", "The remaining notes are on the crystal's structure and ground state.", "Against the structure on which the magnetic orders were first compared, the lowest one's relaxation strains the crystal by up to 1.4% and shifts atoms by up to 0.09 Å.", "Without a U, the gap in r²SCAN of a compound with moments on an open d shell can be several times too narrow."]}, "run_times": {"this_property": ["Our DFT code, r²SCAN single point with density of states (28 atoms, 8×8×8 k-mesh, 16×16×16 k-mesh for the density of states, spin-polarised): 13 min on 16 vCPUs (AMD EPYC)."]}}